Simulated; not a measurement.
{"material": "amorphous SiO₂/largely crystalline HfO₂ with an oxide layer of In, at 10.9×10¹⁴ cations/cm²", "family": "thinner and thicker dipole layers between amorphous silica and largely crystalline hafnia", "design": {"dopant": "In", "codopant": null, "share": 50, "cations": 12}, "added_cations_1e14_per_cm2": {"In": 10.88}, "method": "Learned potentials made this structure. NEP89 quenched the two films, and PET-MAD relaxed them, and then, with every mass set to 25 u, melted the middle of the stack at 5000 K, held it at 3200 K for 4.5 ps, cooled it to 1400 K in 9 ps and then to 100 K, and relaxed it. r²SCAN at 500 eV (PAW, Γ point, dipole correction) then relaxed it for up to 12 steps, towards 0.12 eV/Å. Atoms tagged 0 stayed where the potentials put them, and those tagged 2 moved as one body. The undoped stacks' and crystalline oxides' values were calculated beforehand in the DFT code, with the same PAW files. A threshold shift is the vacuum step of a blank, which is the same stack with a layer of HfO₂, less this stack's. The blank's layer has as many cations as this one. What HSE06 adds to the blank is taken from a blank with eight. No cell was tested for whether bonds still join the silica to the hafnia.", "check_against_measurements": "At this dose the method failed its check. With La, Al and Y, mean shifts from the blank were 0.37 V off, where predicting no shift gives 0.29, though the three came out in the measured order. From the stack with no layer, which wasn't the check's zero, they were 0.20 V off. The measured values were interpolated or scaled from other doses, and the other elements and quantities are unchecked at this one. No measured shift was compared for In.", "limits": "There is no silicon channel, gate metal or fixed charge, and the layer was put at the interface by hand. The potentials have no explicit long-range electrostatics. PET-MAD's energies favour large dipoles more than r²SCAN's do, so it probably exaggerates differences between layers. The slab's free faces can set its gap. The melt's height is fixed by an assumed volume for each oxide, which the added thickness mostly repeats.", "note": "This is one small glass. Its step scatters from glass to glass by 0.6 to 1.2 V, depending on the layer, so only the mean of many is a prediction. A state's shares are as the DFT code divides it among the atoms, and another division would give other shares.", "zero_of_the_shifts": "The blank only adds HfO₂ to HfO₂, which should shift nothing, yet its vacuum step lies 0.41 ± 0.05 V from that of the stack with no layer, for an unknown cause. So the zero of these shifts is unsure by about that much, and those from the blank were mostly more negative than the measured ones. This layer's mean shift is negative from the blank and positive from the stack with no layer, so the calculation doesn't show which way it moves a threshold.", "threshold_shift_of_all_cells_V": {"mean": -0.212, "standard_error": 0.07, "cells": 126, "mean_from_the_stack_with_no_layer": 0.197}, "r2SCAN": {"vacuum_step_hafnia_less_silica_eV": -0.875, "slab_gap_eV": 2.555, "highest_filled_state_shares": {"O": 0.96, "Si": 0.01, "Hf": 0.01, "In": 0.02}, "lowest_empty_state_shares": {"O": 0.56, "Si": 0.07, "Hf": 0.03, "In": 0.33}, "threshold_shift_V": -1.15, "largest_force_left_eV_per_angstrom": 0.077, "dopants": {"In": {"effective_coordination_number": 4.96, "oxygen_bond_angstrom": 2.139, "share_of_its_oxygens_on_Si": 0.51, "share_of_its_oxygens_on_Hf": 0.37}}, "Si_O_Si_bridges": 38, "oxygens_on_one_Si": 19, "O_O_bonds": 0}, "structure_from_the_learned_potentials": {"cell_angstrom": [10.5, 10.5, 30.0], "elements": "O Si Si Si O O O Si O O O O O O O Si O O Si Si O O Si O O Si O O Si O Si O Si O Si O O O Si O O O O O Si Si O O O Si O O O O Si O O Si O O O O O Si O Si O Si Si Si O O O O O Hf O Hf O O Hf Hf Hf Hf Hf O O O Hf O O O O Hf O Hf O O O O O O O O O O O O O Hf O Hf Hf O Hf Hf O O O O Hf Hf O O O Hf O O Hf O Hf Hf Hf O O O Hf O O O O Hf O O O In O In In O In O In In O In O O O O In In In O O O O In O In O O O O", "tags": "111010100110101011000100100011101000011111101111011010101000010100111010111121111111212121222221221212221222122122211111211122211122221122122121111111111111111111111111111111", "positions_angstrom": [[9.546, 7.624, 14.688], [6.182, 9.412, 10.164], [0.537, 6.29, 9.264], [6.634, 8.382, 7.286], [1.83, 7.319, 14.774], [3.826, 2.789, 8.601], [7.324, 9.49, 11.318], [9.465, 2.589, 8.053], [0.504, 2.255, 7.59], [2.335, 3.931, 16.641], [1.356, 7.367, 10.139], [0.215, 10.23, 7.547], [10.035, 5.444, 10.195], [9.564, 5.928, 5.866], [4.584, 9.27, 14.148], [0.152, 10.073, 5.912], [1.407, 1.139, 12.381], [7.573, 4.711, 10.957], [8.408, 1.641, 5.617], [4.251, 2.934, 7.061], [5.741, 6.997, 7.288], [2.567, 9.497, 11.179], [5.97, 5.375, 7.208], [7.142, 5.053, 6.145], [9.686, 4.012, 12.38], [5.689, 0.572, 5.879], [8.088, 7.968, 6.742], [10.138, 7.206, 8.177], [2.334, 0.588, 11.161], [5.005, 5.57, 10.686], [6.174, 4.515, 10.225], [8.391, 1.663, 7.251], [2.472, 3.762, 9.227], [6.766, 9.087, 8.728], [2.854, 0.858, 5.924], [1.548, 0.157, 5.252], [4.211, 0.313, 5.209], [1.405, 0.813, 9.78], [9.014, 5.236, 11.475], [6.596, 5.662, 19.343], [5.628, 3.032, 10.54], [0.793, 8.226, 12.619], [5.707, 6.972, 12.835], [4.683, 4.481, 6.762], [0.549, 8.157, 14.252], [4.584, 10.087, 15.53], [4.594, 8.81, 16.683], [9.339, 2.358, 9.606], [3.076, 2.492, 5.999], [5.306, 1.539, 11.05], [3.222, 7.097, 11.952], [6.43, 4.784, 8.644], [8.798, 6.569, 12.286], [9.149, 4.119, 7.657], [3.704, 3.887, 15.748], [2.651, 0.53, 7.535], [1.775, 5.144, 8.677], [9.586, 7.378, 6.643], [9.504, 0.503, 5.218], [8.792, 3.213, 5.218], [6.974, 1.133, 5.028], [3.726, 1.378, 11.342], [6.045, 9.573, 6.373], [1.952, 8.036, 11.506], [5.433, 1.809, 6.915], [8.686, 4.574, 6.163], [9.031, 0.954, 12.145], [7.633, 0.26, 12.378], [4.788, 6.974, 11.5], [1.196, 0.878, 8.168], [5.562, 0.386, 9.941], [10.424, 8.464, 5.746], [8.361, 2.678, 21.201], [8.648, 10.461, 20.42], [3.193, 5.555, 19.293], [10.21, 3.992, 20.766], [10.163, 1.296, 23.157], [3.134, 4.089, 20.841], [4.936, 7.96, 21.297], [10.341, 5.399, 19.2], [4.896, 1.504, 19.739], [1.511, 1.423, 19.434], [10.168, 9.287, 20.928], [6.698, 9.392, 20.709], [6.663, 5.075, 24.545], [4.882, 5.233, 21.167], [4.914, 9.027, 24.91], [4.844, 2.696, 21.358], [4.914, 7.659, 23.439], [10.212, 2.401, 19.332], [3.159, 3.825, 22.96], [6.663, 6.543, 23.151], [10.166, 3.824, 22.962], [10.162, 5.074, 24.548], [3.161, 1.295, 23.154], [8.171, 1.698, 19.306], [4.91, 3.778, 24.91], [1.416, 9.024, 24.911], [6.282, 8.259, 19.093], [10.162, 6.543, 23.155], [3.357, 0.187, 19.166], [1.415, 3.777, 24.922], [1.412, 0.966, 24.972], [8.413, 0.97, 24.971], [6.749, 7.46, 15.358], [8.409, 6.222, 24.969], [6.67, 3.822, 22.962], [4.914, 0.968, 24.964], [3.21, 8.071, 19.323], [4.913, 2.409, 23.438], [6.67, 9.072, 22.956], [6.756, 2.482, 16.02], [1.412, 7.658, 23.437], [1.412, 6.22, 24.969], [8.414, 7.661, 23.437], [1.435, 6.648, 19.612], [8.507, 5.156, 21.053], [1.365, 10.473, 20.856], [1.422, 5.185, 21.112], [0.939, 10.413, 18.06], [10.163, 10.321, 24.542], [3.208, 9.369, 20.867], [1.482, 7.921, 21.306], [1.435, 2.651, 21.264], [3.165, 6.544, 23.155], [6.665, 10.324, 24.541], [10.165, 9.073, 22.955], [1.402, 7.428, 17.487], [6.693, 4.215, 20.878], [8.335, 8.036, 21.254], [1.412, 2.411, 23.446], [8.415, 2.413, 23.444], [3.162, 10.32, 24.541], [8.418, 3.778, 24.921], [3.862, 5.528, 15.423], [5.865, 0.475, 15.976], [3.162, 5.073, 24.546], [6.666, 1.295, 23.152], [4.944, 10.499, 21.15], [4.915, 6.22, 24.972], [8.416, 9.027, 24.912], [4.891, 6.671, 19.717], [3.162, 9.072, 22.954], [3.16, 2.675, 19.345], [6.457, 2.876, 19.399], [4.644, 7.251, 14.703], [8.591, 9.972, 16.784], [9.343, 3.537, 14.472], [10.18, 8.767, 17.298], [8.482, 7.345, 17.558], [7.665, 7.811, 13.39], [0.118, 1.946, 14.855], [8.402, 6.101, 15.917], [10.376, 2.273, 11.338], [5.008, 3.312, 16.515], [9.258, 0.345, 14.964], [3.12, 0.259, 15.861], [8.057, 2.204, 17.413], [0.53, 9.633, 15.004], [7.794, 9.839, 13.734], [2.042, 1.489, 14.485], [2.687, 9.305, 17.558], [8.525, 6.616, 19.526], [3.434, 2.973, 14.418], [7.939, 1.914, 14.508], [10.178, 5.057, 15.62], [6.536, 0.364, 19.195], [1.578, 5.75, 16.096], [10.274, 8.08, 19.39], [6.834, 8.88, 17.076], [5.146, 8.229, 10.545], [1.805, 3.254, 10.517], [7.519, 4.332, 15.344], [6.277, 1.185, 12.302]]}, "structure_after_r2SCAN": {"cell_angstrom": [10.5, 10.5, 30.0], "elements": "O Si Si Si O O O Si O O O O O O O Si O O Si Si O O Si O O Si O O Si O Si O Si O Si O O O Si O O O O O Si Si O O O Si O O O O Si O O Si O O O O O Si O Si O Si Si Si O O O O O Hf O Hf O O Hf Hf Hf Hf Hf O O O Hf O O O O Hf O Hf O O O O O O O O O O O O O Hf O Hf Hf O Hf Hf O O O O Hf Hf O O O Hf O O Hf O Hf Hf Hf O O O Hf O O O O Hf O O O In O In In O In O In In O In O O O O In In In O O O O In O In O O O O", "tags": "111010100110101011000100100011101000011111101111011010101000010100111010111121111111212121222221221212221222122122211111211122211122221122122121111111111111111111111111111111", "positions_angstrom": [[9.592, 7.715, 14.558], [6.178, 9.42, 10.154], [0.572, 6.297, 9.228], [6.634, 8.382, 7.286], [1.879, 7.441, 14.676], [3.826, 2.789, 8.601], [7.321, 9.509, 11.308], [9.465, 2.589, 8.053], [0.504, 2.255, 7.59], [2.378, 4.057, 16.545], [1.426, 7.371, 10.072], [0.215, 10.23, 7.547], [10.074, 5.453, 10.156], [9.564, 5.928, 5.866], [4.679, 9.373, 14.001], [0.152, 10.073, 5.912], [1.433, 1.138, 12.347], [7.623, 4.68, 10.928], [8.408, 1.641, 5.617], [4.251, 2.934, 7.061], [5.741, 6.997, 7.288], [2.634, 9.508, 11.11], [5.97, 5.375, 7.208], [7.142, 5.053, 6.145], [9.754, 4.075, 12.345], [5.689, 0.572, 5.879], [8.088, 7.968, 6.742], [10.138, 7.206, 8.177], [2.363, 0.593, 11.134], [5.054, 5.567, 10.698], [6.21, 4.514, 10.222], [8.391, 1.663, 7.251], [2.489, 3.776, 9.213], [6.766, 9.087, 8.728], [2.854, 0.858, 5.924], [1.548, 0.157, 5.252], [4.211, 0.313, 5.209], [1.419, 0.828, 9.772], [9.05, 5.262, 11.428], [6.637, 5.914, 19.208], [5.641, 3.037, 10.499], [0.82, 8.269, 12.507], [5.757, 7.008, 12.8], [4.683, 4.481, 6.762], [0.592, 8.258, 14.139], [4.678, 10.215, 15.37], [4.68, 8.957, 16.538], [9.353, 2.356, 9.603], [3.076, 2.492, 5.999], [5.316, 1.557, 11.023], [3.255, 7.108, 11.914], [6.43, 4.784, 8.644], [8.795, 6.619, 12.186], [9.149, 4.119, 7.657], [3.733, 4.008, 15.636], [2.651, 0.53, 7.535], [1.798, 5.152, 8.642], [9.586, 7.378, 6.643], [9.504, 0.503, 5.218], [8.792, 3.213, 5.218], [6.974, 1.133, 5.028], [3.742, 1.404, 11.334], [6.045, 9.573, 6.373], [2.005, 8.052, 11.434], [5.433, 1.809, 6.915], [8.686, 4.574, 6.163], [9.082, 0.946, 12.081], [7.661, 0.304, 12.339], [4.823, 6.975, 11.482], [1.196, 0.878, 8.168], [5.553, 0.388, 9.928], [10.424, 8.464, 5.746], [8.402, 2.935, 21.056], [8.698, 10.718, 20.266], [3.232, 5.816, 19.157], [10.249, 4.245, 20.623], [10.2, 1.582, 23.007], [3.174, 4.348, 20.693], [4.976, 8.24, 21.147], [10.376, 5.656, 19.077], [4.948, 1.775, 19.568], [1.557, 1.695, 19.242], [10.229, 9.567, 20.782], [6.742, 9.665, 20.566], [6.7, 5.361, 24.395], [4.922, 5.504, 21.027], [4.951, 9.313, 24.76], [4.891, 2.971, 21.192], [4.951, 7.945, 23.289], [10.254, 2.657, 19.182], [3.196, 4.111, 22.809], [6.7, 6.829, 23.001], [10.203, 4.11, 22.812], [10.199, 5.36, 24.398], [3.198, 1.582, 23.004], [8.223, 1.944, 19.162], [4.947, 4.064, 24.76], [1.452, 9.31, 24.761], [6.353, 8.508, 18.961], [10.199, 6.83, 23.005], [3.416, 0.448, 18.99], [1.452, 4.063, 24.772], [1.449, 1.252, 24.822], [8.45, 1.256, 24.821], [6.797, 7.562, 15.283], [8.446, 6.508, 24.819], [6.707, 4.108, 22.812], [4.951, 1.254, 24.814], [3.253, 8.339, 19.187], [4.95, 2.695, 23.288], [6.707, 9.358, 22.806], [6.808, 2.635, 15.877], [1.449, 7.944, 23.286], [1.449, 6.506, 24.819], [8.45, 7.947, 23.287], [1.472, 6.905, 19.498], [8.543, 5.407, 20.921], [1.41, 10.751, 20.67], [1.462, 5.452, 20.977], [1.009, 10.648, 17.882], [10.2, 10.607, 24.392], [3.257, 9.651, 20.719], [1.526, 8.205, 21.159], [1.483, 2.92, 21.1], [3.202, 6.83, 23.005], [6.702, 10.61, 24.391], [10.202, 9.359, 22.805], [1.465, 7.626, 17.368], [6.732, 4.466, 20.733], [8.381, 8.31, 21.11], [1.449, 2.697, 23.296], [8.452, 2.699, 23.294], [3.199, 10.606, 24.391], [8.455, 4.064, 24.77], [3.9, 5.647, 15.316], [5.938, 0.629, 15.809], [3.199, 5.359, 24.396], [6.704, 1.581, 23.001], [4.983, 10.779, 20.988], [4.952, 6.507, 24.822], [8.453, 9.313, 24.762], [4.936, 6.925, 19.588], [3.199, 9.358, 22.804], [3.202, 2.938, 19.191], [6.521, 3.135, 19.24], [4.698, 7.376, 14.637], [8.657, 10.154, 16.674], [9.426, 3.667, 14.441], [10.261, 8.968, 17.175], [8.558, 7.544, 17.432], [7.705, 7.891, 13.306], [0.189, 2.072, 14.816], [8.466, 6.232, 15.851], [10.417, 2.315, 11.32], [5.038, 3.418, 16.396], [9.31, 0.484, 14.838], [3.205, 0.373, 15.692], [8.126, 2.387, 17.251], [0.568, 9.749, 14.854], [7.815, 9.913, 13.706], [2.089, 1.598, 14.389], [2.768, 9.525, 17.426], [8.559, 6.882, 19.416], [3.441, 3.117, 14.298], [7.998, 2.059, 14.369], [10.244, 5.197, 15.577], [6.586, 0.615, 19.047], [1.635, 5.901, 16.038], [10.325, 8.34, 19.256], [6.916, 9.038, 16.936], [5.16, 8.225, 10.515], [1.823, 3.29, 10.512], [7.574, 4.485, 15.228], [6.309, 1.226, 12.259]]}, "run_times": ["melt and quench of 2 cells with the learned potential PET-MAD, 64 runs (174 atoms): 3,226 to 5,689 s each on 4 vCPUs (AMD EPYC, Intel Xeon).", "r²SCAN relaxation, 127 runs (174 atoms): 132 to 1,174 s each on 16 vCPUs (AMD EPYC, Intel Xeon).", "HSE06 single point, 4 runs (174 atoms): 539 to 1,012 s each on 16 vCPUs (AMD EPYC, Intel Xeon)."]}